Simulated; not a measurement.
{"formula": "C20H14F4I2N4O2", "space_group": "P-1", "property": "band gap under pressure", "method": {"name": "r²SCAN+rVV10, from cells of slightly less and more volume with the shape and atoms relaxed, at 0 K", "program": "dft", "known_error": "In our tests of r²SCAN on nine mostly stiff crystals without moments, the gap's dE/d ln V was on average 1.0 eV from the measured one and its dE/dP 7 meV per GPa, though a soft crystal's error per GPa can be many times that."}, "notes": ["Its molecules, chains or layers are only weakly bound to one another, so the modulus, and any slope per GPa, is rough.", "The slopes leave out spin–orbit coupling, which can change them.", "The remaining notes are on the crystal's structure and ground state.", "In a crystal of molecules, the gap in r²SCAN+rVV10 was typically 35 to 45% narrower than by G₀W₀ in our tests."], "values": {"gap_slope_with_pressure_meV_per_GPa": -144, "gap_slope_with_log_volume_eV": 1.58, "least_direct_gap_slope_with_log_volume_eV": 1.47, "hydrostatic_bulk_modulus_GPa": 10.9}, "structure": {"cell": {"a": 4.989, "b": 9.965, "c": 10.913, "alpha": 78.78, "beta": 79.46, "gamma": 84.09}, "sites": [["C", "2i", 0.0563, 0.4988, 0.43], ["C", "2i", 0.0666, 0.5283, 0.7683], ["C", "2i", 0.0776, 0.3896, 0.8527], ["C", "2i", 0.0902, 0.1478, 0.0207], ["C", "2i", 0.0866, 0.9421, 0.3941], ["C", "2i", 0.1233, 0.1121, 0.5138], ["C", "2i", 0.1241, 0.6424, 0.0422], ["C", "2i", 0.2132, 0.0556, 0.4056], ["C", "2i", 0.2938, 0.2917, 0.8322], ["C", "2i", 0.2996, 0.1692, 0.9175], ["H", "2i", 0.0881, 0.0536, 0.09], ["H", "2i", 0.136, 0.4196, 0.2122], ["H", "2i", 0.2142, 0.5914, 0.7882], ["H", "2i", 0.2982, 0.5696, 0.0237], ["H", "2i", 0.3298, 0.5271, 0.5911], ["H", "2i", 0.4553, 0.3125, 0.7512], ["H", "2i", 0.4646, 0.0911, 0.9045], ["O", "2i", 0.2984, 0.5154, 0.385], ["N", "2i", 0.1187, 0.7599, 0.9592], ["N", "2i", 0.1312, 0.5238, 0.6344], ["I", "2i", 0.49, 0.8554, 0.7425], ["F", "2i", 0.1594, 0.8841, 0.2908], ["F", "2i", 0.2412, 0.2194, 0.5326]], "relaxed_in": "r²SCAN+rVV10", "starting_structure": "a measured one from the Crystallography Open Database"}, "ground_state": {"method": "r²SCAN+rVV10", "program": "dft", "energy_above_hull_meV_per_atom": 325, "band_gap_eV": 3.39, "band_gap_with_spin_orbit_eV": 3.34, "magnetic_order": "none"}, "notes_on_the_results": {"notes": ["With 2% less and more volume (steps of 0.02 in ln V), and the shape and atoms relaxed, the pressure changes by +0.24 and −0.20 GPa, which is a bulk modulus of 10.9 GPa. Each 1% of volume changes a by 0.15%, b by 0.77% and c by 0.18%, and the angles too.", "The r²SCAN+rVV10 gap changes by −32 meV when squeezed and by +31 meV when stretched, so dE/d ln V is 1.58 eV and dE/dP is −144.2 meV per GPa.", "The least direct gap changes by −29 meV when squeezed and by +29 meV when stretched, so its dE/d ln V is 1.47 eV and its dE/dP is −134.3 meV per GPa."]}, "run_times": {"this_property": ["r²SCAN+rVV10 relaxation in a fixed cell, 11 runs (46 atoms, 84 k-points): from 23 s (1 step) to 2.6 min (9 steps) on 16 vCPUs (Intel Xeon), summing to 16 min.", "r²SCAN+rVV10 single point with band energies, 3 runs (46 atoms, 20 k-points, bands at 42 k-points): 16 to 30 s each on 16 vCPUs (Intel Xeon), summing to 65 s.", "Together these used 4.6 vCPU-hours."]}}